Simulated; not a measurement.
{"formula": "Ca2BN2H", "space_group": "Pnma", "property": "large polarons", "method": {"name": "r²SCAN, by Fröhlich's model and Feynman's solution of it, from the band masses, the Born charges and the vibrations at Γ", "program": "dft", "known_error": "In our tests on six simple semiconductors and halides, the electrons' coupling lay within 20% of the value that follows from measurements in five (listed by Devreese, arXiv:cond-mat/0004497) and was half of it in CuCl (whose measured phonon we took from memory), and holes, edges of d or f bands and compounds of Pb, Bi or Po weren't tested."}, "notes": ["Masses are in electron masses, at the polar phonons' energy from each band edge, and α is the Fröhlich coupling. The model leaves out short-range forces, which can trap a carrier whatever its α.", "Here k is in the reciprocal vectors of the cell that is given.", "The remaining notes are on the crystal's structure and ground state.", "The gap in r²SCAN is typically 20 to 30% too narrow, by our tests."], "structure": {"cell": {"a": 9.158, "b": 3.654, "c": 9.953}, "sites": [["Ca", "4c", 0.0264, 0.25, 0.1557], ["Ca", "4c", 0.1768, 0.25, 0.5241], ["B", "4c", 0.2344, 0.25, 0.8236], ["N", "4c", 0.1525, 0.25, 0.9359], ["N", "4c", 0.321, 0.25, 0.7171], ["H", "4c", 0.4592, 0.25, 0.104]], "relaxed_in": "r²SCAN", "starting_structure": "a measured one from the Crystallography Open Database"}, "values": {"electron_frohlich_coupling": 2.71, "electron_polaron_binding_meV": 196, "electron_polaron_mass_m_e": 2.4, "hole_frohlich_coupling": 2.63, "hole_polaron_binding_meV": 190, "hole_polaron_mass_m_e": 2.6, "mean_longitudinal_polar_phonon_meV": 70}, "ground_state": {"method": "r²SCAN", "program": "dft", "energy_above_hull_meV_per_atom": 0, "magnetic_order": "none"}, "notes_on_the_results": {"notes": ["ε∞ is 3.90 and ε₀ is 10.3, and 1/ε∞ − 1/ε₀, as a mean over directions, is 0.160. The longitudinal polar modes that screen most lie between 45 and 122 meV.", "Electrons, at the zone-boundary point k = (0, 0.5, 0.5): the conductivity mass is 1.4, and α uses ⟨√m⟩² = 1.4, over 2 bands. Summed over the polar modes, α is 2.71, and with a mean phonon of 70 meV the length √(ħ/2mω) is 6.3 Å. The polaron is bound by 196 meV, and its mass is 2.4. The bands' mixing, which is left out, would make the polaron heavier. By direction and band, the masses run from about 0.91 to 2.8 or more, so one mass stands for them only roughly. The band is no ellipsoid, and by a rough estimate its warping could change the polaron's mass by a tenth to a fifth.", "Holes, at Γ: the conductivity mass is 1.5, and α uses ⟨√m⟩² = 1.3. Summed over the polar modes, α is 2.63, and with a mean phonon of 70 meV the length √(ħ/2mω) is 6.5 Å. The polaron is bound by 190 meV, and its mass is 2.6.", "Each band within 0.12 eV of an edge is calculated out to 0.4 Å⁻¹ from it, and interpolated smoothly between the calculated directions. The conductivity mass is from the carriers' mean squared speed in those bands, by Boltzmann's weights. Their kT is set to two fifths of the phonons' energy, so that a parabolic band's current would be carried at that energy.", "For the coupling and the range of masses, a band is taken as a parabola in each direction, which understates α and the polaron's mass where it flattens further out. Where it doesn't reach the phonons' energy, the parabola is fitted where it comes nearest to that, and is rough. In the coupling, a split-off band counts by its Boltzmann factor at 300 K, or is left out if it's over 0.04 eV away and flat in some direction. A polaron's mass is the conductivity mass times the factor that Feynman's whole solution gives for the ellipsoid that best fits its band."]}, "run_times": {"this_property": ["r²SCAN DFPT Γ-point phonons, permittivity and Born charges with their ground state (24 atoms, 32 k-points, further k-points of its own for the field's response): 94 s on 16 vCPUs (Intel Xeon).", "r²SCAN single point with band energies, 2 runs (24 atoms, 32 k-points, bands at 56 k-points): 10 to 11 s each on 16 vCPUs (AMD EPYC).", "Together these used 31 vCPU-minutes."]}}